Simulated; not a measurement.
{"material": "amorphous Ni₅₅N₂₀Al₁₄B₁₁", "family": "amorphous metals", "design": {"base": "Ni", "second": "N", "second_percent": 20, "third": "B", "third_percent": 11, "fourth": "Al", "fourth_percent": 14}, "nominal_atomic_percent": {"Al": 14.0, "B": 11.0, "N": 20.0, "Ni": 55.0}, "method": "The learned potential PET-MAD-S 1.6 cooled 6 melts of about 100 atoms (starting temperature 2500 to 2800 K) at 69 to 77 K/ps, with its pressure corrected to DFT's, to 45% of their starting temperature, and then to 300 K in a few ps. r²SCAN then relaxed each glass's atoms and volume at 0 K. Where there is nitrogen, springs keep its atoms from pairing while a cell is hot, so a real melt might lose that nitrogen as gas. So fast a quench leaves more disorder than a real glass has, and the composition may really crystallise or unmix. VASP then calculated the cells in r²SCAN at one k-point, without spin. A cell counts as relaxed if no force is over 0.15 eV/Å. For the moduli, our DFT code relaxed the atoms of each cell further, to a tolerance of 0.01 eV/Å, in r²SCAN at one k-point, at VASP's volume and with spin treated as in VASP. In the cells that gave moduli, no atom moved by more than 0.10 Å. Our DFT code then relaxed the atoms again under each of six strains, at ±1%. A cell gives no moduli if an atom then moves by over 0.15 Å. The cells that stay elastic may be stiffer than the others. One k-point is coarse for a metal, so a finer mesh could move the moduli either way. The moduli are Voigt's averages, an upper bound. Neighbours are counted within the mean of their solid-angle shells (but within 0.4 Å of the sum of their covalent radii for a pair with N, or of B or P with B, Si, P or Ge), and their means are over the atoms. The mean bond length is over all those pairs. The check against measurements used each kind of bond's median instead, and not this mean. The formation energy is from the elements' crystals and molecules, whose runs had their own cutoff and k-meshes, with no correction.", "check_against_measurements": {"summary": "Against measurements on amorphous metals, this method's mean error, and its root-mean-square error in a change, were: density 3% high and 9% (31 cases); Young's modulus 9% low and 17% (58 cases, and 2 with no value). Over amorphous materials of all sorts, they were 1% high and 2% for 50 bond lengths, and 1% high and 13% for 53 coordination numbers. No formation energy or thermal conductivity was compared. Magnetisations were compared almost only for alloys rich in Fe, Co and Ni. The spins start parallel, so a dilute alloy can keep a moment here and really be no ferromagnet, as Co₄₅Y₅₅ did, with 0.12 T. Moduli for which DFT relaxed the atoms under strain, as here, weren't compared with measurements. In those that were, a learned potential proposed how the atoms shift, which relaxes them less fully, and so gives stiffer values. So this record's method is probably further below measured moduli, on average, than that comparison shows.", "properties": {"density": {"bar": "missed, with an error in a change of 9%, against a bar of 5.5% and 80% for predicting no change", "least_change_taken_as_resolved": "10%"}, "Young's modulus": {"bar": "unchecked", "least_change_taken_as_resolved": "22%"}}}, "caution": "Some of these results are doubtful; see the notes after them.", "density_g_per_cm3": {"mean": 6.446, "standard_error": 0.038, "cells": 6}, "youngs_modulus_gpa": {"mean": 123.786, "standard_error": 5.741, "cells": 4}, "mean_coordination": {"mean": 9.883, "standard_error": 0.071, "cells": 6}, "mean_bond_length_angstrom": {"mean": 2.4, "standard_error": 0.004, "cells": 6}, "formation_energy_ev_per_atom": {"mean": -0.207, "standard_error": 0.009, "cells": 6}, "reuss_lower_bound_on_youngs_modulus_gpa": 113.184, "neighbours": {"Al": {"Al": {"number": 0.881, "median_distance_angstrom": 2.945}, "B": {"number": 1.131, "median_distance_angstrom": 2.717}, "N": {"number": 2.012, "median_distance_angstrom": 1.891}, "Ni": {"number": 6.881, "median_distance_angstrom": 2.567}}, "B": {"Al": {"number": 1.439, "median_distance_angstrom": 2.717}, "N": {"number": 1.045, "median_distance_angstrom": 1.444}, "Ni": {"number": 6.212, "median_distance_angstrom": 2.11}}, "N": {"Al": {"number": 1.408, "median_distance_angstrom": 1.891}, "B": {"number": 0.575, "median_distance_angstrom": 1.444}, "Ni": {"number": 2.733, "median_distance_angstrom": 1.914}}, "Ni": {"Al": {"number": 1.752, "median_distance_angstrom": 2.567}, "B": {"number": 1.242, "median_distance_angstrom": 2.11}, "N": {"number": 0.994, "median_distance_angstrom": 1.914}, "Ni": {"number": 7.752, "median_distance_angstrom": 2.529}}}, "notes_on_the_results": {"remarks": ["Cell 1 gave no elastic constants. An atom moved by over 0.15 Å under a strain of 1%, which doesn't count as elastic.", "Cell 6 gave no elastic constants. An atom moved by over 0.15 Å under a strain of 1%, which doesn't count as elastic.", "For Al–B, over half of the pairs counted lie more than 0.4 Å beyond the sum of their covalent radii, so the figures may take in near contacts as well as bonds."]}, "run_times": ["melt and quench on the learned potential PET-MAD-S 1.6, 6 runs (98 to 102 atoms): 4,867 to 5,842 s each on 4 vCPUs (AMD EPYC).", "tight r²SCAN relaxation in our DFT code, 6 runs (98 to 102 atoms): 31 to 80 s each on 16 vCPUs (AMD EPYC, Intel Xeon).", "r²SCAN relaxations in our DFT code at a strain of each sign, 30 runs (98 to 102 atoms): 37 to 88 s each on 16 vCPUs (AMD EPYC, Intel Xeon)."]}